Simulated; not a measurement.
{"formula": "ScCu4In", "space_group": "F-43m", "property": "phonon spectrum", "method": {"name": "harmonic phonons by finite displacements in r²SCAN", "program": "The DFT code for the forces and phonopy 4.13 for the interpolation, with our own scripts for the force constants and sums", "known_error": "In our tests on crystals that r²SCAN makes metals without moments, the entropy at 298 K was typically 2% from the measured one and at worst 13% too low (13 crystals), the highest optical frequency at Γ, without any longitudinal shift, typically 4% and at worst 14% (14), and the zone's boundary wasn't tested."}, "notes": ["The force constants are from frozen waves at 6 distinct wavevectors, on a superlattice that is at least 14 Å across.", "The electrons are smeared by 0.15 eV, which weakens any anomaly that comes from the Fermi surface.", "The sums over the modes are given whether or not the crystal survives to each temperature, and leave out anharmonicity, thermal expansion and the electrons' part.", "The k-points can move a metal's low modes far: in our tests a denser mesh raised one by half in one metal, and made a large imaginary one real in another.", "An instability that the Fermi surface causes between the calculated wavevectors could be missed, as could a weak one to a uniform strain.", "The Debye temperature is that of a Debye spectrum with the same mean frequency, and can lie far from the usual one, which rests on the sound waves.", "The dispersion's lines are in the reciprocal axes of the conventional cell, and run from Γ up to the wave that doubles the primitive cell. A point with * is interpolated, which is least sure for the lowest branches, and can make a real mode imaginary."], "caution": "Some of these results are doubtful; see the notes after them.", "structure": {"cell": {"a": 7.014}, "sites": [["Sc", "4a", 0, 0, 0], ["Cu", "16e", 0.6252, 0.6252, 0.6252], ["In", "4c", 0.25, 0.25, 0.25]], "relaxed_in": "r²SCAN", "starting_structure": "a calculated one from the Materials Project"}, "values": {"has_imaginary_modes": false, "highest_frequency_cm-1": 305, "optical_frequencies_at_gamma_cm-1": [108, 108, 108, 131, 131, 131, 178, 178, 192, 192, 192, 227, 227, 227, 305], "frequencies_at_zone_boundary_cm-1": {"L": [91, 91, 91, 91, 108, 110, 145, 145, 159, 159, 164, 193, 193, 212, 219, 221, 221, 284], "X": [95, 95, 102, 102, 122, 134, 136, 136, 147, 160, 167, 188, 188, 212, 216, 216, 256, 258]}, "dispersion_cm-1": {"(ζ, 0, 0)": {"ζ = 0": [0, 0, 0, 108, 108, 108, 131, 131, 131, 178, 178, 192, 192, 192, 227, 227, 227, 305], "ζ = 1/4*": [35, 35, 59, 109, 109, 110, 129, 129, 131, 174, 176, 191, 191, 203, 226, 226, 229, 302], "ζ = 1/2": [65, 65, 107, 109, 109, 115, 129, 129, 132, 168, 170, 189, 189, 217, 222, 222, 234, 291], "ζ = 3/4*": [86, 86, 105, 105, 122, 124, 134, 134, 150, 157, 165, 188, 188, 218, 218, 218, 242, 275], "ζ = 1": [95, 95, 102, 102, 122, 134, 136, 136, 147, 160, 167, 188, 188, 212, 216, 216, 256, 258]}, "(ζ, ζ, 0)": {"ζ = 0": [0, 0, 0, 108, 108, 108, 131, 131, 131, 178, 178, 192, 192, 192, 227, 227, 227, 305], "ζ = 1/4*": [42, 50, 83, 109, 110, 111, 127, 130, 132, 171, 173, 191, 200, 201, 224, 225, 230, 298], "ζ = 1/2": [74, 86, 107, 108, 116, 119, 127, 130, 152, 159, 162, 191, 207, 209, 213, 220, 234, 282], "ζ = 3/4*": [94, 95, 100, 109, 123, 126, 130, 132, 148, 151, 171, 194, 197, 211, 212, 214, 248, 265], "ζ = 1": [95, 95, 102, 102, 122, 134, 136, 136, 147, 160, 167, 188, 188, 212, 216, 216, 256, 258]}, "(ζ, ζ, ζ)": {"ζ = 0": [0, 0, 0, 108, 108, 108, 131, 131, 131, 178, 178, 192, 192, 192, 227, 227, 227, 305], "ζ = 1/8*": [28, 28, 54, 108, 110, 110, 130, 130, 130, 175, 175, 195, 195, 195, 226, 226, 228, 303], "ζ = 1/4*": [53, 53, 99, 108, 111, 111, 131, 131, 131, 170, 170, 197, 197, 201, 224, 224, 229, 296], "ζ = 3/8*": [74, 74, 104, 104, 108, 111, 138, 138, 150, 164, 164, 195, 195, 208, 222, 222, 225, 287], "ζ = 1/2": [91, 91, 91, 91, 108, 110, 145, 145, 159, 159, 164, 193, 193, 212, 219, 221, 221, 284]}}, "density_of_states": {"bin_width_cm-1": 20, "percent_of_modes": [0, 0, 1, 3, 8, 18, 14, 9, 8, 10, 14, 7, 2, 3, 2, 0]}, "mean_frequency_cm-1": 161, "mean_frequency_by_element_cm-1": {"Sc": 188, "Cu": 164, "In": 118}, "debye_temperature_of_the_mean_frequency_K": 308, "widest_gap_cm-1": 9, "branch_groups": [{"branches": 11, "range_cm-1": [0, 178], "kinetic_energy_percent": {"Cu": 69, "In": 24}}, {"branches": 7, "range_cm-1": [187, 305], "kinetic_energy_percent": {"Cu": 62, "Sc": 33}}], "zero_point_energy_meV_per_atom": 29.9, "vibrational_free_energy_meV_per_atom": {"50 K": 29, "100 K": 26, "200 K": 7, "298 K": -23, "600 K": -157, "1000 K": -395}, "vibrational_entropy_J_per_K_mol_atoms": {"50 K": 2.8, "100 K": 10.9, "200 K": 24.5, "298 K": 33.7, "600 K": 50.6, "1000 K": 63.2}, "isochoric_heat_capacity_J_per_K_mol_atoms": {"50 K": 7.0, "100 K": 16.3, "200 K": 22.1, "298 K": 23.6, "600 K": 24.6, "1000 K": 24.8}, "isochoric_specific_heat_at_298_K_J_per_g_K": 0.342, "mean_on_site_force_constant_N_per_m": {"Sc": 99, "Cu": 113, "In": 104}, "rms_displacement_along_one_axis_at_298_K_Å": {"Sc": 0.084, "Cu": 0.082, "In": 0.08}, "rms_displacement_along_one_axis_at_0_K_Å": {"Sc": 0.047, "Cu": 0.043, "In": 0.037}}, "ground_state": {"method": "r²SCAN", "program": "dft", "energy_above_hull_meV_per_atom": 0, "magnetic_order": "none"}, "notes_on_the_results": {"notes": ["The zone's boundary is listed only where a wave doubles the cell. The softest mode there has 79% of its kinetic energy on Cu and 21% on In, and moves the atoms mostly across the wavevector. Cu moves furthest.", "It's calculated as a metal, without LO–TO splitting, so if the real crystal has a gap, the top of each band of modes may be too low."]}, "run_times": {"this_property": ["r²SCAN single point (6 atoms, 1,024 k-points): 7 s on 4 vCPUs (AMD EPYC).", "r²SCAN single point, 24 runs: from 22 s (6 atoms, 1,024 k-points) to 1.9 min (24 atoms, 256 k-points) on 16 vCPUs (AMD EPYC), summing to 25 min.", "phonopy, phonon spectrum and thermal properties from given force constants (6 atoms): 1 s on 4 vCPUs (AMD EPYC).", "phonopy, phonon density of states from given force constants (6 atoms): 2 s on 4 vCPUs (AMD EPYC).", "phonopy, phonon dispersion from given force constants (6 atoms): 1 s on 4 vCPUs (AMD EPYC).", "Together these used 6.8 vCPU-hours."]}}